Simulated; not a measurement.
{"formula": "Ti2PtN", "space_group": "Cmcm", "property": "electric field gradients and quadrupole couplings", "method": {"name": "r²SCAN", "program": "dft", "known_error": "In our tests on 74 crystals, 83 quadrupole couplings of various elements lay typically 10% from the measured ones, and within 25% four times in five, though small ones can be far off."}, "notes": ["The gradients are for atoms at rest. Vzz is the tensor's principal value of largest size. A coupling is the size of eQVzz/h, for the isotope's tabulated quadrupole moment Q (Stone, IAEA, INDC(NDS)-0833, 2021). A site's number counts its element's sites in the structure's order.", "Spin–orbit coupling is left out, which can move the gradients at and beside Pt. In our tests it moved some heavy elements' by next to nothing, and Bi's in Bi₂Se₃ by over half."], "caution": "Some of these results are doubtful; see the notes after them.", "structure": {"cell": {"a": 2.904, "b": 16.254, "c": 4.282}, "sites": [["Ti", "4c", 0, 0.1089, 0.25], ["Ti", "4c", 0, 0.2874, 0.25], ["Pt", "4c", 0, 0.4498, 0.25], ["N", "4c", 0, 0.6998, 0.25]], "relaxed_in": "r²SCAN", "starting_structure": "a calculated one from the Alexandria database"}, "values": {"sites": {"Ti1": {"Vzz_1e21_V_per_m2": 1.17, "asymmetry": 0.37, "isotope": "49Ti", "quadrupole_coupling_size_MHz": 6.98, "highest_NQR_line_MHz": 1.47}, "Ti2": {"Vzz_1e21_V_per_m2": -2.01, "asymmetry": 0.2, "isotope": "49Ti", "quadrupole_coupling_size_MHz": 12.0, "highest_NQR_line_MHz": 2.56}, "Pt": {"Vzz_1e21_V_per_m2": null}, "N": {"Vzz_1e21_V_per_m2": 0.83, "asymmetry": 0.15, "Vzz_axis": "along c (towards a neighbouring Ti)", "isotope": "14N", "quadrupole_coupling_size_MHz": 0.408, "highest_NQR_line_MHz": 0.321}}}, "ground_state": {"method": "r²SCAN", "program": "dft", "energy_above_hull_meV_per_atom": 22, "magnetic_order": "none"}, "notes_on_the_results": {"notes": ["In 10²¹ V/m², Vzz comes out as +9.0 (asymmetry 0.64) at Pt. That isn't given as a value, since it's what is left of large parts that cancel, on which our codes have disagreed.", "By Löwdin's projections, N's p orbital along the axis of Vzz holds 1.41 electrons, and the two across it 1.42 each on average. These counts move charge from anions to cations, so they compare only between sites with like neighbours, and to about 0.03 electron. In our tests an imbalance of under 0.2 electron followed the gradient poorly.", "At Ti1 and Ti2, a coarser mesh of k-points may change the gradient by up to a quarter, or by 0.04 × 10²¹ V/m² where it is small."]}, "run_times": {"this_property": ["r²SCAN single point with electric field gradients, 2 runs (8 atoms): 11 s (1,980 k-points) and 27 s (4,160 k-points) on 16 vCPUs (AMD EPYC).", "r²SCAN single point (8 atoms, 960 k-points): 28 s on 4 vCPUs (AMD EPYC).", "Together these used 12 vCPU-minutes."]}}